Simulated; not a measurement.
{"formula": "CaPdIn2", "space_group": "Cmcm", "property": "surface energy and work function", "of": {"face": "(1 0 0)", "termination": "CaPdIn2, with CaPdIn2 at 2.24 Å beneath it as cut"}, "method": {"name": "r²SCAN on a slab", "program": "dft", "known_error": "In our r²SCAN tests, work functions were 0.2 eV too low on average and up to 0.7 (37 faces of 16 crystals), and five elements' mean surface energies within 21% of measurement; compounds' are untested."}, "notes": ["The surface stress is rough: in our test on one face of a metal, it went from 0.8 to 1.9 N/m with the mesh and the thickness.", "The cut breaks 19.7 Ca–In (3.36 to 3.49 Å), 9.8 Pd–In (2.81 Å), 4.9 Ca–Pd (3.19 Å) and 4.9 In–In (3.23 Å) bonds per nm², for the two new faces together.", "The slab is bare and stoichiometric. A learned potential (PET-OMat) chose its cut and starting positions, from which r²SCAN relaxed it. A reconstruction may have been missed, and no other thickness was tried."], "structure": {"cell": {"a": 4.471, "b": 10.432, "c": 7.799}, "sites": [["Ca", "4c", 0, 0.0659, 0.25], ["Pd", "4c", 0, 0.7836, 0.25], ["In", "8f", 0, 0.3548, 0.0532]], "relaxed_in": "r²SCAN", "starting_structure": "a calculated one from the Materials Project", "slab": {"atoms": 40, "thickness_A": 11.2, "surface_cell": {"a": 7.8, "b": 10.43, "gamma": 90.0}}}, "values": {"surface_energy_J_per_m2": 1.01, "work_function_eV": 3.81, "tensile_surface_stress_averaged_over_directions_N_per_m": 0.8, "outer_atoms_move_out_from_slab_middle_A": {"Ca": -0.13, "Pd": -0.14, "In": 0.03}}, "ground_state": {"method": "r²SCAN", "program": "dft", "energy_above_hull_meV_per_atom": 0, "magnetic_order": "none"}, "run_times": {"this_property": ["The learned potential PET-OMat, first guess at the structure, which DFT may not use (8 atoms): 10 s on 4 vCPUs (AMD EPYC).", "The learned potential PET-OMat, screening and relaxations of candidate slabs, 3 runs (at most 112 atoms): from 27 s (1 face) to 3.3 min (14 faces) on 16 vCPUs (AMD EPYC), summing to 4.2 min.", "r²SCAN relaxation in a fixed cell (24 atoms, 45 k-points, cell with vacuum, 4 steps): 3.5 min on 4 vCPUs (Intel Xeon Platinum 8259CL).", "r²SCAN relaxation in a fixed cell, 2 runs (cell with vacuum, 5 steps): 18 s (16 atoms, 81 k-points) and 39 s (40 atoms, 20 k-points) on 16 vCPUs (Intel Xeon).", "r²SCAN single point, 2 runs: 27 s (8 atoms, 1,183 k-points) and 3.8 min (24 atoms, 91 k-points, cell with vacuum) on 4 vCPUs (Intel Xeon 6975P-C).", "r²SCAN single point, 4 runs: from 19 s (8 atoms, 1,521 k-points) to 53 s (8 atoms, 1,218 k-points) on 16 vCPUs, summing to 2.1 min.", "Together these used 2.5 vCPU-hours.", "These runs were for 3 cuts of its faces together."]}}